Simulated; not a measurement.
{"material": "amorphous In₆₀Zn₂₁Hf₁₉ oxide", "family": "amorphous oxide semiconductors", "design": {"base": "In", "second": "Zn", "second_percent": 21, "third": "Hf", "third_percent": 19, "fourth": null, "fourth_percent": 0}, "nominal_atomic_percent": {"Hf": 7.63, "In": 24.1, "O": 59.84, "Zn": 8.43}, "method": "One cell of this glass, which learned potentials quenched from the melt and DFT then relaxed. One cell's values scatter about the glass's. Springs kept the hot anions from pairing. So fast a quench leaves more disorder than a real glass has, and the composition may really crystallise or unmix. VASP then calculated the cells in r²SCAN+rVV10 at one k-point, without spin. A cell counts as relaxed if no force is over 0.15 eV/Å. A learned potential proposes how the ions follow a strain or a field, and directions in which it slides are pinned. That can leave one cell's modulus a fifth too high. The moduli are Voigt's averages, an upper bound. Neighbours are counted within 1.32 times the cation's usual distance to its three nearest anions, and their means are over the cations. The mean bond length averages each kind of bond's median. The formation energy is from the elements' crystals and molecules, whose runs had their own cutoff and k-meshes, with no correction. The electrons' responses are plain r²SCAN's. ε∞ is from our DFT code, by perturbation theory on a 3×3×3 mesh, with the cells as VASP had relaxed them. The ions' part of κ is VASP's, with Born charges from a finite field at one k-point. The spectrum is VASP's, of independent electrons on a 3×3×3 mesh, with the empty bands raised by HSE06's shift. Tauc's line is fitted where α is 30,000 to 200,000 per cm, and no gap is given where it ends well below the cells' lowest transitions. The index is at 633 nm, from our DFT code's ε∞, with that spectrum's dispersion.", "check_against_measurements": {"summary": "Against measurements on dense films and bulk glasses of oxides and oxynitrides, this method's mean error, and its root-mean-square error in a change, were: density 1% low and 5% (45 cases); Young's modulus 18% low and 21% (29 cases); index 1% high and 3% (34 cases); dielectric constant κ 3% low and 37% (76 cases); Tauc gap 13% low and 23% (31 cases, and 1 with no value). Over amorphous materials of all sorts, they were 1% high and 2% for 50 bond lengths, and 1% high and 13% for 53 coordination numbers. No formation energy or thermal conductivity was compared. Those cases had ε∞ from VASP's finite field at one k-point, so the index and κ with our DFT code's ε∞ haven't been compared with measurements.", "properties": {"density": {"bar": "met", "least_change_taken_as_resolved": "12%"}, "Young's modulus": {"bar": "missed, with an error in a change of 21% (23% among films), against a bar of 11% and 64% for predicting no change", "least_change_taken_as_resolved": "26%"}, "refractive index": {"bar": "missed, with an error in a change of 4.1% among films, against a bar of 3.5% and 19% for predicting no change", "least_change_taken_as_resolved": "7%"}, "dielectric constant κ": {"bar": "missed, with an error in a change of 37% (45% among films), against a bar of 15% and 90% for predicting no change", "least_change_taken_as_resolved": "57%"}, "mean bond length": {"bar": "missed, with an error in a change of 2.7% among films, against a bar of 2% and 22% for predicting no change", "least_change_taken_as_resolved": "4%"}, "mean coordination number": {"bar": "missed, with an error in a change of 13% (15% among films), against a bar of 10% and 69% for predicting no change", "least_change_taken_as_resolved": "17%"}}}, "atoms_in_the_cell": {"Hf": 7, "In": 24, "O": 59, "Zn": 9}, "density_g_per_cm3": 7.134, "youngs_modulus_gpa": 107.073, "mean_coordination": 5.45, "mean_bond_length_angstrom": 2.121, "formation_energy_ev_per_atom": -2.133, "static_dielectric_constant": 14.488, "refractive_index": 2.132, "bulk_modulus_gpa": 108.512, "shear_modulus_gpa": 40.086, "electronic_dielectric_constant": 4.34, "hse06_gap_between_levels_at_gamma_ev": 2.603, "failures": [], "structure_from_the_learned_potential": {"cubic_cell_side_angstrom": 10.915, "positions_angstrom": {"Hf": [[2.63, 1.28, 6.279], [5.684, 1.597, 5.361], [4.518, 3.541, 7.911], [0.438, 7.098, 4.889], [9.416, 8.793, 8.059], [1.487, 9.79, 10.207], [7.978, 3.247, 7.125]], "In": [[2.048, 10.111, 3.032], [5.86, 5.446, 5.274], [7.666, 7.589, 3.581], [4.176, 0.375, 9.03], [2.919, 3.748, 10.797], [0.389, 4.713, 2.164], [3.9, 7.365, 7.338], [7.566, 10.903, 2.745], [7.92, 0.454, 10.385], [10.744, 2.228, 4.276], [4.897, 9.068, 4.521], [2.716, 4.483, 5.078], [10.129, 9.136, 2.25], [10.748, 0.922, 8.152], [4.758, 9.713, 1.35], [10.268, 4.08, 9.984], [8.348, 6.54, 0.218], [5.295, 4.791, 2.036], [7.983, 3.293, 3.329], [7.163, 3.727, 10.498], [4.453, 6.647, 10.32], [8.651, 10.659, 5.587], [10.615, 1.56, 1.047], [1.021, 6.783, 8.232]], "O": [[8.433, 5.08, 9.442], [6.188, 10.595, 5.251], [2.807, 7.532, 9.15], [9.847, 2.906, 8.053], [7.585, 5.332, 6.72], [6.211, 9.282, 2.848], [4.17, 5.415, 6.613], [3.926, 3.094, 1.628], [5.515, 8.184, 0.275], [9.127, 10.678, 8.919], [0.916, 1.004, 2.726], [6.712, 3.211, 1.492], [6.378, 0.353, 0.872], [9.052, 3.618, 5.291], [8.204, 7.873, 9.442], [8.71, 9.443, 3.861], [0.591, 0.663, 10.174], [4.154, 5.362, 3.818], [2.416, 10.639, 5.062], [6.956, 5.168, 3.45], [6.382, 5.618, 0.311], [0.54, 8.867, 3.915], [1.284, 6.252, 3.257], [10.477, 10.185, 6.743], [5.661, 7.21, 8.539], [7.903, 9.104, 6.82], [1.508, 3.476, 3.65], [9.18, 10.851, 1.26], [4.064, 4.821, 9.37], [3.498, 5.716, 1.044], [8.974, 1.145, 4.027], [4.393, 9.181, 6.588], [10.132, 5.522, 0.635], [6.499, 3.152, 8.639], [7.588, 1.436, 6.49], [9.888, 3.171, 2.487], [6.162, 10.541, 8.981], [0.85, 5.231, 5.847], [3.768, 2.331, 9.469], [6.439, 1.769, 3.507], [0.629, 1.871, 6.221], [3.527, 8.545, 2.968], [3.79, 0.357, 2.386], [3.766, 2.111, 4.731], [8.95, 2.378, 10.664], [9.504, 6.66, 4.295], [2.691, 3.289, 6.924], [1.021, 9.366, 1.155], [10.157, 7.134, 6.997], [1.855, 7.729, 6.398], [6.159, 7.452, 4.985], [0.915, 4.825, 8.834], [8.605, 7.844, 1.727], [5.935, 3.463, 6.144], [0.268, 8.57, 9.168], [0.952, 3.368, 0.497], [4.533, 1.348, 7.147], [3.425, 10.126, 10.541], [2.091, 0.03, 7.957]], "Zn": [[9.28, 5.546, 5.824], [0.673, 3.777, 7.166], [2.763, 2.078, 2.903], [3.067, 6.705, 2.67], [6.156, 9.822, 7.111], [7.354, 6.347, 8.292], [6.402, 8.734, 9.62], [5.306, 1.739, 1.776], [1.451, 9.615, 6.405]]}}, "structure_relaxed_by_dft": {"cubic_cell_side_angstrom": 10.883, "positions_angstrom": {"Hf": [[2.624, 1.265, 6.24], [5.674, 1.605, 5.344], [4.509, 3.537, 7.878], [0.424, 7.089, 4.885], [9.391, 8.756, 8.032], [1.518, 9.689, 10.182], [7.981, 3.245, 7.107]], "In": [[2.027, 10.084, 3.015], [5.834, 5.441, 5.261], [7.596, 7.587, 3.598], [4.168, 0.357, 8.986], [2.889, 3.738, 10.743], [0.389, 4.715, 2.146], [3.91, 7.358, 7.317], [7.531, 10.873, 2.739], [7.896, 0.447, 10.349], [10.701, 2.247, 4.251], [4.81, 9.104, 4.556], [2.698, 4.465, 5.058], [10.085, 9.087, 2.252], [10.753, 0.893, 8.146], [4.751, 9.675, 1.357], [10.245, 4.069, 9.957], [8.307, 6.518, 0.222], [5.259, 4.782, 2.026], [7.942, 3.302, 3.311], [7.13, 3.708, 10.458], [4.433, 6.634, 10.295], [8.664, 10.636, 5.569], [10.577, 1.538, 1.036], [1.035, 6.745, 8.196]], "O": [[8.414, 5.045, 9.397], [6.163, 10.57, 5.246], [2.786, 7.561, 9.144], [9.848, 2.885, 8.028], [7.565, 5.316, 6.697], [6.166, 9.261, 2.88], [4.148, 5.392, 6.613], [3.9, 3.094, 1.606], [5.517, 8.146, 0.291], [9.104, 10.642, 8.876], [0.898, 0.995, 2.722], [6.684, 3.206, 1.485], [6.352, 0.342, 0.868], [9.025, 3.603, 5.273], [8.182, 7.846, 9.412], [8.679, 9.416, 3.855], [0.608, 0.599, 10.165], [4.139, 5.342, 3.804], [2.533, 10.549, 5.038], [6.929, 5.191, 3.429], [6.351, 5.594, 0.304], [0.53, 8.865, 3.93], [1.272, 6.24, 3.258], [10.474, 10.132, 6.719], [5.644, 7.19, 8.526], [7.898, 9.05, 6.762], [1.489, 3.482, 3.621], [9.148, 10.799, 1.247], [4.061, 4.81, 9.344], [3.452, 5.706, 1.034], [8.943, 1.151, 3.999], [4.375, 9.218, 6.67], [10.126, 5.546, 0.614], [6.485, 3.129, 8.6], [7.573, 1.436, 6.464], [9.84, 3.188, 2.46], [6.177, 10.533, 8.971], [0.823, 5.201, 5.829], [3.76, 2.319, 9.438], [6.403, 1.773, 3.487], [0.636, 1.83, 6.166], [3.506, 8.529, 2.963], [3.766, 0.363, 2.37], [3.745, 2.136, 4.709], [8.916, 2.361, 10.62], [9.452, 6.664, 4.283], [2.672, 3.27, 6.907], [1.023, 9.277, 1.16], [10.147, 7.106, 6.954], [1.889, 7.683, 6.361], [6.056, 7.457, 4.998], [0.949, 4.8, 8.832], [8.542, 7.82, 1.73], [5.925, 3.468, 6.12], [0.262, 8.519, 9.133], [0.932, 3.337, 0.491], [4.522, 1.359, 7.121], [3.445, 10.081, 10.516], [2.086, 0.028, 7.927]], "Zn": [[9.27, 5.529, 5.81], [0.677, 3.747, 7.153], [2.743, 2.08, 2.876], [3.05, 6.702, 2.663], [6.182, 9.806, 7.099], [7.336, 6.332, 8.265], [6.381, 8.72, 9.596], [5.269, 1.732, 1.745], [1.49, 9.572, 6.396]]}}, "run_times": ["r²SCAN response to a field in our DFT code, 4 runs (99 to 100 atoms): 31 to 35 s each on one H100."]}